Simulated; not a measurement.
{"what": "Modifying a surface, as before an etch: added HF, on bare rutile GeO₂(110)", "coverage": "9 HF molecules in the cell, which is 8.4 per nm², or 3/2 for each (1×1) cell of the unreconstructed face", "series": "The coverage changes, through 1, 2, 3, 4, 6 and 9 in the cell.", "method": "Plane-wave PAW DFT in our DFT code, with a smooth cutoff centred on 570 eV, a Γ-centred 2×2 mesh, a dipole correction, and Gaussian smearing of 0.02 eV, extrapolated to zero. Slabs and gases were relaxed in r²SCAN+rVV10. RPBE, rev-vdW-DF2 and HSE06 are single points on the r²SCAN+rVV10 structures and lattice, and of those only rev-vdW-DF2 has dispersion. The cell keeps the untreated lattice, so a modified layer can be strained. Energies have no zero-point, thermal or spin–orbit terms, and none is a barrier. Each slab's energy had a search for lower electronic states, spin-polarised ones included (a lighter one in HSE06). Each gas is the lowest of a few shapes, in each functional's own lowest spin, which needn't be the measured ground state.", "starting_surface": "Ge₄₈O₉₆, over 107.1 Å². The slab was cut from the bulk crystal, with 4 trilayers, of which the lowest 2 are held. Its back is bare and relaxed. Binding on this face changes with the number of layers. On the bare slab, split water is bound about 0.1 eV (7%) more weakly than with five or six.", "search": "Basin hopping with short anneals, on the learned potentials PET-MAD-XS and PET-MAD-S (1.6), which have no spin, tried 22,504 structures, with the added atoms on the surface, in its bonds and beneath it. The lowest structures with other added elements were also tried here, first on a learned potential. The surface's own atoms could move, but none was added or lost. A structure didn't count if a molecule had come off (but for a hydride that hydrogen bonds hold), if two like added atoms had bonded, if one lay among the held atoms, or if it stood over 6 Å above the starting top. DFT calculated 16 of them and relaxed 14, with PET-MAD-S choosing the optimiser's steps. The lowest in this cell needn't be the real surface's form, nor one that it can reach.", "known_errors": "This surface's values haven't been checked against measurements. On elemental metals, r²SCAN+rVV10 overbound 14 measured adatoms by a mean 12% of their bonds (0.41 eV), and RPBE erred by 5%. Against nine measured enthalpies of reactions among main-group gases, the bare electronic energies were off by a mean 2% (0.16 eV) in r²SCAN+rVV10, 8% in RPBE, 5% in rev-vdW-DF2 and 2% in HSE06. Against four of tungsten's fluorides, which also lack spin–orbit coupling, r²SCAN+rVV10 overbound by a mean 7% (0.9 eV). Removal energies haven't been checked against measurements, and aren't etch rates. They can jump by several eV between coverages, with how well the hole heals. Of about 1,600 whose remaining atoms another calculation also reached, a fifth were over 10% lower with the rest in its lowest known form. RPBE's removal energies can be far below the others'. In one test each on Si, TiN and HfO₂, relaxing the slabs in RPBE at its own volume raised them by 1, 5 and 19% (up to 0.65 eV), which closed under a fifth of that difference. A second search, twice as hard and from another seed, ended over 0.05 eV a cell above or below the first in 3 of 78 plain overlayers, and in 33 of 76 rebuilt layers. Those 33 differed by a median 3% of the mean reaction energy (0.04 eV), and four by over 10%. On the same structures and one k-point, VASP differed from our DFT code by a mean 0.7% in both 173 reaction energies (0.01 eV) and 100 removal energies (0.03 eV).", "lowest_structure_in_r²SCAN+rVV10": "The added atoms lie on the surface, and break none of its back bonds. Still whole: 3 of the 9 HF.", "reaction_energies_eV (negative is downhill)": [{"reaction": "HF(g) → HF(surface, split or whole)", "mean_from_the_starting_surface": {"r²SCAN+rVV10": -1.36, "RPBE": -0.65, "rev-vdW-DF2": -1.11, "HSE06": -1.08}, "methods_on_its_sign": "they agree", "mean_from_6_to_9_in_the_cell": {"r²SCAN+rVV10": -0.71, "RPBE": -0.32, "rev-vdW-DF2": -0.61, "HSE06": -0.56}}], "taking_off_an_atom": {"about": "The energy to take one atom of the surface into the gas, alone or with ligands from within 5 Å. PET-MAD-S ranked up to 12 unlike atoms that have enough within that reach, mostly with only their own and the nearest others, and DFT relaxed what the easiest of those left behind. That had no further search, so each value is an upper bound on its reaction's energy in this cell. A lone atom was taken from a modified site. Bonds and moves are net changes, since a like atom can drop into the hole. Only these products were tried.", "from_this_surface": [{"leaves_as": "GeF₄(g)", "its_unpaired_electrons_in_r²SCAN+rVV10": 0, "energy_eV": {"r²SCAN+rVV10": 3.33, "RPBE": 0.67, "rev-vdW-DF2": 2.59, "HSE06": 2.34}, "methods_on_the_sign": "they agree", "bonds_cut": {"Ge–O": 5, "F–H": 2, "Ge–F": 1}, "net_bonds_gained_by_the_rest": {"O–H": 1, "F–H": 1, "Ge–F": -1}, "its_ligands": "It had 1 of its 4 ligands, and took 3 from other atoms.", "atoms_tried": 11, "largest_move_of_the_rest_Å": 2.91}, {"leaves_as": "H₂O(g)", "its_unpaired_electrons_in_r²SCAN+rVV10": 0, "energy_eV": {"r²SCAN+rVV10": 1.0, "RPBE": 0.4, "rev-vdW-DF2": 0.89, "HSE06": 0.81}, "methods_on_the_sign": "they agree", "bonds_cut": {"Ge–O": 2, "F–H": 1}, "net_bonds_gained_by_the_rest": {"Ge–F": 2}, "its_ligands": "It had 1 of its 2 ligands, and took 1 from other atoms.", "atoms_tried": 12, "largest_move_of_the_rest_Å": 2.48}]}, "the_modified_layer": {"about": "All in r²SCAN+rVV10, as means over each group. For the surface's own atoms, two numbers are the values before and after the modification. Bonds are judged by distance. A back bond joins two of the starting surface's atoms, other than H and terminal groups, and counts as broken once it's 25% longer or another atom has gone into it. ICOHP (more negative for a stronger covalent bond, and not a bond energy) and the bond order ICOBI come from our DFT code's own, still provisional projection, and compare only between bonds of the same elements. Bader's charges are left out where their basins are in doubt. Löwdin's depend on the projection, and show only trends.", "added_atoms": [{"atoms": "6 F, bonded to 1 Ge", "height_over_those_Å": 1.78, "Bader_charge_e": -0.74, "Löwdin_charge_e": -0.49, "F–Ge": {"length_Å": 1.796, "ICOHP_eV": -6.38, "ICOBI": 0.52}}, {"atoms": "3 F, bonded to 1 H", "height_over_those_Å": 0.47, "Bader_charge_e": -0.76, "Löwdin_charge_e": -0.44, "F–H": {"length_Å": 0.974, "ICOHP_eV": -8.56, "ICOBI": 0.58}}, {"atoms": "6 H, bonded to 1 O", "height_over_those_Å": 0.67, "Bader_charge_e": 0.67, "Löwdin_charge_e": 0.43, "H–O": {"length_Å": 0.997, "ICOHP_eV": -8.92, "ICOBI": 0.7}}, {"atoms": "3 H, bonded to 1 F", "height_over_those_Å": -0.47, "Bader_charge_e": 0.76, "Löwdin_charge_e": 0.48, "H–F": {"length_Å": 0.974, "ICOHP_eV": -8.56, "ICOBI": 0.58}}], "lowest_and_highest_added_atom_over_the_starting_top_Å": [0.45, 1.96], "mean_distance_to_the_nearest_like_added_atom_Å": {"H": 2.21, "F": 2.55}, "the_surface's_atoms": [{"atoms": "6 Ge, bonded to 1 F of the added atoms", "rise_Å": 0.17, "Bader_charge_e": [2.53, 2.64], "change_of_Löwdin_charge_e": 0.01, "back_bonds_an_atom": {"before": 5.0, "kept": 5.0}, "kept_back_bonds": {"to": "O", "length_Å": [1.852, 1.894], "ICOHP_eV": [-6.25, -5.67], "ICOBI": [0.613, 0.519]}}, {"atoms": "6 O, bonded to 1 H of the added atoms", "rise_Å": -0.04, "Bader_charge_e": [-1.23, -1.27], "change_of_Löwdin_charge_e": 0.1, "back_bonds_an_atom": {"before": 2.0, "kept": 2.0}, "kept_back_bonds": {"to": "Ge", "length_Å": [1.787, 1.904], "ICOHP_eV": [-7.64, -5.45], "ICOBI": [0.73, 0.508]}}], "broken_back_bonds_in_the_cell": 0, "held_by_hydrogen_bonds_alone": {"HF": 3}}, "levels_eV": {"about": "The edges are the highest filled and lowest empty levels on the mesh, from the vacuum over the top face. The whole slab's are often states of its untreated back, so the upper half's take only levels with a third or more of their weight above about the starting slab's middle, and can jump by 1 eV or more as a level crosses that share. They are a thin slab's, which may be surface states, and aren't the bulk's ionisation energy or electron affinity.", "edges": {"r²SCAN+rVV10": {"before": {"whole_slab": [-8.27, -5.98], "upper_half": [-8.28, -5.98]}, "after": {"whole_slab": [-8.22, -5.8], "upper_half": [-8.52, -5.01]}}, "HSE06": {"before": {"whole_slab": [-9.12, -5.65], "upper_half": [-9.13, -5.65]}, "after": {"whole_slab": [-9.12, -5.51], "upper_half": [-9.48, -4.7]}}}, "rise_of_the_vacuum_level_over_the_held_atoms'_potential": {"r²SCAN+rVV10": -0.03, "RPBE": 0.05, "rev-vdW-DF2": -0.01, "HSE06": 0.01}}, "other_structures": {"others_that_r²SCAN+rVV10_relaxed_to_within_0.01_to_0.2_eV_a_cell": 5, "some_with_other_sites_or_bonds (which needn't be the next lowest)": [{"r²SCAN+rVV10_energy_above_this_one_eV_a_cell": 0.04, "added_atoms": "7 H bonded to 1 O; 6 F bonded to 1 Ge; 2 F bonded to 1 H; 2 H bonded to 1 F; 1 F bonded to 2 Ge. Broken bonds of the surface's own: 2."}]}, "structure": {"about": "Relaxed in r²SCAN+rVV10, in Cartesian Å, and without its 102 deepest atoms.", "cell": [[10.619, 0.0, 0.0], [3.333, 10.083, 0.0], [0.0, 0.0, 31.0]], "added": ["F 3.12 0.53 15.88", "F 10.17 5.59 15.86", "F 11.52 9.93 15.81", "H 6.95 9.93 15.40", "H 10.66 4.90 15.38", "H 7.52 0.40 15.37", "H 11.49 8.82 14.73", "H 9.61 6.31 14.71", "H 2.61 1.28 14.71", "H 10.12 0.67 14.45", "F 6.47 0.81 14.45", "F 7.58 9.08 14.44", "F 11.25 4.02 14.43", "F 8.95 2.31 14.42", "F 5.36 7.28 14.40", "F 3.02 5.61 14.40", "H 4.10 4.09 14.37", "H 6.45 5.80 14.37"], "others": ["O 10.61 0.01 13.92", "O 6.95 5.09 13.91", "O 4.62 3.39 13.91", "O 11.68 8.33 13.88", "O 9.27 6.76 13.87", "O 2.29 1.72 13.86", "O 5.62 9.35 12.72", "O 9.27 4.32 12.72", "O 3.32 7.68 12.71", "O 11.59 5.98 12.70", "O 6.94 2.66 12.70", "O 4.61 0.96 12.69", "Ge 8.82 2.49 12.66", "Ge 10.48 7.53 12.66", "Ge 12.81 9.20 12.65", "Ge 1.18 0.81 12.64", "Ge 5.19 7.52 12.64", "Ge 2.86 5.84 12.64", "Ge 6.48 0.82 12.64", "Ge 8.17 5.86 12.64", "Ge 3.50 2.49 12.63", "Ge 5.83 4.18 12.63", "Ge 7.51 9.20 12.63", "Ge 11.16 4.15 12.62", "O 8.35 0.64 12.59", "O 9.39 9.07 12.59", "O 10.70 2.33 12.54", "O 7.07 7.38 12.53", "O 2.40 4.00 12.52", "O 4.74 5.69 12.50", "O 3.37 10.02 11.46", "O 11.67 8.33 11.46", "O 7.03 4.97 11.45", "O 9.35 6.67 11.45", "O 4.70 3.28 11.45", "O 2.36 1.61 11.44", "O 8.78 2.53 10.73", "O 6.46 0.85 10.73", "O 7.47 9.26 10.72", "O 5.15 7.58 10.72", "O 2.81 5.90 10.72", "O 11.11 4.21 10.71"]}, "beyond_DFT": {"method": "The RPA is exact exchange and the random-phase approximation's correlation on PBEsol's orbitals, in our DFT code, as single points without spin on the r²SCAN+rVV10 structures, and rSE adds renormalised single excitations. The slabs have one shifted k-point, or 2×2 where that needed a large correction, and 10 Å or more of vacuum, and the response a cutoff of 200 eV, with our DFT code's own corrections for the mesh and that cutoff. A 2×2 mesh moved three such energies by at most 2%, and six with large corrections by 1 to 22% (about 0.02 eV at most). 400 eV moved three on Si(100) by about 1%. These values haven't been checked against measurements.", "k_mesh": "1×1", "reaction": "HF(g) → HF(surface, split or whole)", "mean_from_the_starting_surface_eV": {"RPA": -1.13, "RPA+rSE": -1.23}}, "run_times": ["r²SCAN+rVV10 relaxation of the starting surface in our DFT code, with other functionals' single points (144 atoms): 1,311 s on 16 vCPUs (Intel Xeon).", "r²SCAN+rVV10 relaxations of a gas in our DFT code, with other functionals' single points, 3 runs (2 to 5 atoms): 71 to 1,851 s each on 8 vCPUs (AMD EPYC).", "relaxations with the treatment undone, on the learned potential PET-MAD-S (1.6): 44 s on 16 vCPUs (Intel Xeon 6975P-C).", "HSE06 single points in our DFT code, from r²SCAN+rVV10's states, 2 runs (144 to 162 atoms): 51 to 134 s each on one H100.", "basin hopping on the learned potentials PET-MAD-XS and PET-MAD-S (1.6), 2 runs (162 atoms): 6,280 to 7,095 s each on 16 vCPUs (AMD EPYC, Intel Xeon).", "r²SCAN+rVV10 relaxations of a coverage's candidates in our DFT code, with other functionals' single points (162 atoms): 3,691 s on 16 vCPUs (AMD EPYC).", "relaxations with a learned potential, and not DFT (162 atoms): 3 s on one shared H100.", "r²SCAN+rVV10 relaxations of the surfaces that products leave behind, in our DFT code, with other functionals' single points (159 atoms): 3,101 s on 16 vCPUs (Intel Xeon 6975P-C).", "the RPA on PBEsol's orbitals, in our DFT code, 2 runs (144 to 162 atoms): 55 to 70 s each on one H100.", "the RPA on PBEsol's orbitals, in our DFT code (2 atoms): 10 s on one H200."]}